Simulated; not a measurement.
{"formula": "C12H8Cl2CoN4S2", "space_group": "P-1", "property": "relaxed structure and formation energy", "method": {"name": "r²SCAN+rVV10", "program": "dft", "known_error": "On molecular and organic crystals with hydrogen in our tests, none with a Hubbard U, it put 14 formation energies 0.1 eV per atom below their measured enthalpies, and made volumes 5% too small, on average. Its competing phases and elements may have used any of our builds. Put on one zero, their energies agreed within 0.13 meV per atom in nine of ten, but about one magnetic run in fifty ended in another state."}, "notes": ["The hull is built from a list of measured and predicted phases of these elements, in the same method. Most of those were relaxed by a learned potential and then loosely by DFT, which in a few left the potential's cell as it was.", "In our tests the cohesive energies of 22 transition metals missed by 0.4 eV per atom on average, and a compound carries its elements' errors in proportion.", "The formation energy leaves out zero-point energy, which matters with so much hydrogen.", "An organic compound can lie far above the hull and still keep, since its bonds change only over high barriers.", "The groups are judged by their atoms' distances, and leave out bonds to metals.", "A label such as Co1 counts that element's sites, in the structure's order.", "Our list of phases has no other structure of this formula, so none was compared.", "Without a U, the gap in r²SCAN+rVV10 of a compound with moments on an open d shell can be several times too narrow.", "r²SCAN+rVV10 can choose the wrong magnetic order, or give one to a crystal that really has none."], "caution": "Some of these results are doubtful; see the notes after them.", "values": {"formation_energy_eV_per_atom": -0.007, "energy_above_hull_meV_per_atom": 341, "cohesive_energy_eV_per_atom": 4.98, "band_gap_eV": 0.97, "gap_is_direct": false, "least_direct_gap_eV": 1.01, "density_g_per_cm3": 1.85, "volume_Å3_per_atom": 12.43, "magnetic_order": "ferrimagnetic", "kind_of_order_is_decided_in_this_method": false, "net_moment_μB_per_formula_unit": 1.0, "covalent_groups_of_non_metals_per_formula_unit": {"C5H4ClN": 2, "CNS": 2}, "dimensions_of_bonding": 1, "is_polar": false, "nearest_neighbours_Å": {"C–H": 1.08, "C–N": 1.17, "C–C": 1.38, "C–S": 1.62, "C–Cl": 1.72, "Co–N": 1.88}, "neighbours": {"Co1": "4 N (2 at 1.99 and 2 at 2.15 Å) and 2 S at 2.63 Å [CoN₄S₂ octahedron]", "Co2": "4 N (2 at 1.88 and 2 at 1.96 Å) and 2 S at 2.66 Å [CoN₄S₂ octahedron, uneven bonds]", "C1, C5, C9 and C12": "1 H at 1.08 Å, 1 N at 1.34 Å and 1 C at 1.38 to 1.39 Å (N–C–C 123°)", "C2, C6, C8 and C10": "1 H at 1.08 Å and 2 C at 1.38 to 1.39 Å (C–C–C 118 to 119°)", "C3 and C11": "1 N at 1.17 to 1.18 Å and 1 S at 1.62 to 1.63 Å (N–C–S 179 to 180°)", "C4 and C7": "2 C at 1.38 to 1.39 Å (119 to 120° apart) and 1 Cl at 1.72 to 1.73 Å", "N1 and N4": "1 C at 1.17 to 1.18 Å and 1 Co at 1.88 to 1.99 Å (C–N–Co 162 to 166°)", "N2 and N3": "2 C at 1.34 Å (118° apart) and 1 Co at 1.96 to 2.15 Å", "H1, H2, H3, H4, H5, H6, H7 and H8": "1 C at 1.08 Å", "S1 and S2": "1 C at 1.62 to 1.63 Å and 1 Co at 2.63 to 2.66 Å (C–S–Co 101 to 102°)", "Cl1 and Cl2": "1 C at 1.72 to 1.73 Å"}, "shortest_distances_of_other_pairs_Å": {"Co–C": 2.89}, "lowest_mixture_of_other_formulas": [{"formula": "NH4Cl", "space_group": "P-43m", "share_of_atoms": 0.414, "formation_energy_eV_per_atom": -0.706, "structure_is_from": "the Materials Project"}, {"formula": "C", "share_of_atoms": 0.414}, {"formula": "CoS2", "space_group": "Pa-3", "share_of_atoms": 0.103, "formation_energy_eV_per_atom": -0.504, "structure_is_from": "the Materials Project"}, {"formula": "N2", "space_group": "P4_2/mnm", "share_of_atoms": 0.069, "formation_energy_eV_per_atom": -0.047, "structure_is_from": "the Materials Project"}], "energy_above_that_mixture_meV_per_atom": 341}, "structure": {"cell": {"a": 7.983, "b": 9.184, "c": 10.438, "alpha": 72.77, "beta": 83.65, "gamma": 81.29}, "sites": [["Co", "1a", 0, 0, 0], ["Co", "1e", 0.5, 0.5, 0], ["C", "2i", 0.0121, 0.8648, 0.7622], ["C", "2i", 0.0355, 0.1608, 0.3521], ["C", "2i", 0.1121, 0.6454, 0.0971], ["C", "2i", 0.1932, 0.0921, 0.3969], ["C", "2i", 0.2364, 0.979, 0.217], ["C", "2i", 0.2412, 0.4274, 0.6978], ["C", "2i", 0.2853, 0.5419, 0.5838], ["C", "2i", 0.2979, 1.0019, 0.3275], ["C", "2i", 0.3075, 0.4188, 0.8175], ["C", "2i", 0.3932, 0.6429, 0.5931], ["C", "2i", 0.396, 0.8436, 0.9294], ["C", "2i", 0.4532, 0.6261, 0.7164], ["N", "2i", 0.0542, 0.7746, 0.0808], ["N", "2i", 0.0845, 0.0444, 0.1719], ["N", "2i", 0.4118, 0.516, 0.8279], ["N", "2i", 0.4554, 0.7144, 0.9624], ["H", "2i", 0.0469, 0.7667, 0.5963], ["H", "2i", 0.1329, 0.8111, 0.8028], ["H", "2i", 0.1561, 0.3471, 0.6958], ["H", "2i", 0.2751, 0.3319, 0.9088], ["H", "2i", 0.3124, 0.9064, 0.1619], ["H", "2i", 0.4244, 0.952, 0.3566], ["H", "2i", 0.4319, 0.7322, 0.5061], ["H", "2i", 0.4616, 0.2981, 0.273], ["S", "2i", 0.1914, 0.4672, 0.1208], ["S", "2i", 0.309, 0.0219, 0.8857], ["Cl", "2i", 0.2074, 0.5612, 0.4313], ["Cl", "2i", 0.2581, 0.1163, 0.541]], "relaxed_in": "r²SCAN+rVV10", "before_relaxation": {"source": "a measured one from the Crystallography Open Database", "space_group": "P-1", "cell": {"a": 8.083, "b": 9.394, "c": 10.702, "alpha": 73.44, "beta": 83.2, "gamma": 80.79}, "sites": [["Co", "1a", 0, 0, 0], ["Co", "1e", 0.5, 0.5, 0], ["C", "2i", 0.0074, 0.8674, 0.7651], ["C", "2i", 0.0433, 0.1572, 0.345], ["C", "2i", 0.1205, 0.649, 0.0917], ["C", "2i", 0.1967, 0.0875, 0.3881], ["C", "2i", 0.2365, 0.9762, 0.2129], ["C", "2i", 0.2367, 0.4319, 0.6866], ["C", "2i", 0.2805, 0.5438, 0.5777], ["C", "2i", 0.2972, 0.9972, 0.3203], ["C", "2i", 0.3015, 0.4246, 0.8029], ["C", "2i", 0.3854, 0.6414, 0.5875], ["C", "2i", 0.3972, 0.8551, 0.9247], ["C", "2i", 0.4435, 0.6244, 0.7075], ["N", "2i", 0.0623, 0.7735, 0.0757], ["N", "2i", 0.086, 0.0413, 0.1696], ["N", "2i", 0.4036, 0.5176, 0.8156], ["N", "2i", 0.4628, 0.7322, 0.9564], ["H", "2i", 0.0252, 0.7802, 0.611], ["H", "2i", 0.1105, 0.8187, 0.7952], ["H", "2i", 0.1667, 0.3643, 0.682], ["H", "2i", 0.2721, 0.3502, 0.8768], ["H", "2i", 0.3033, 0.9137, 0.168], ["H", "2i", 0.4031, 0.9517, 0.3464], ["H", "2i", 0.4162, 0.7169, 0.515], ["H", "2i", 0.4858, 0.3095, 0.2859], ["S", "2i", 0.2017, 0.4723, 0.1154], ["S", "2i", 0.3002, 0.0279, 0.8793], ["Cl", "2i", 0.2049, 0.5619, 0.4283], ["Cl", "2i", 0.2624, 0.1117, 0.5286]]}}, "measured": ["Measured at an unlisted temperature: a = 8.083 Å, b = 9.394 Å, c = 10.702 Å, α = 73.44°, β = 83.20° and γ = 80.79° (Inorganic Chemistry, 2020; COD 4350828). The relaxed volume is 6.0% smaller. In the measured cell, the relaxed fractional coordinates put every atom but H within 0.18 Å of its measured place, and every H within 0.34 Å. A measured place of H is often rough, above all where it was found with X-rays, which hardly see H and put it too near the atom that it is bonded to. One Co atom's 4 nearest N in the measured crystal lie at a mean of 2.12 Å, and in the relaxed one the same atoms lie at a mean of 1.92 Å. One Co atom's 2 nearest S in the measured crystal lie at a mean of 2.59 Å, and in the relaxed one the same atoms lie at a mean of 2.66 Å. Either the calculation or the measurement may be at fault, since published coordinates are often much less sure than the cell."], "notes_on_the_results": {"notes": ["DFT reaches this structure both by itself and after a learned potential has taken the relaxation's first steps. No distortion of lower symmetry was looked for, except any that an order of spins or orbitals brings, so the crystal may be unstable against one.", "Its volume ends 6% smaller than in the measured structure from which it began. The calculation leaves out thermal and zero-point expansion.", "An atom of Co has a shortest bond of 1.88 Å, against 2.05 in the starting structure. So it may have ended in a lower spin state than the real crystal's, and then the structure, moments and gap aren't the real one's.", "The strongest bonds, judged by their lengths, form chains, and the shortest contact between those is H–H at 2.15 Å. Between atoms other than H it is C–C at 3.37 Å.", "The formation energy is relative to ferromagnetic fcc Co (lower in r²SCAN+rVV10 than its usual form), graphite, N₂ molecules, H₂ molecules, orthorhombic S₈ and Cl₂ molecules.", "The magnetic order is undecided, since the lowest states are too close to rank with confidence.", "The band gap is indirect, from the zone-boundary point k = (0, 0, 0.5) to the zone-boundary point k = (0, 0.5, 0). Both edges of the gap belong to the minority spin. The least direct gap within one spin lies at Γ. Here k is in the reciprocal axes of the conventional cell."]}, "run_times": {"relaxation_and_ground_state": ["The learned potential PET-OMat, first guess at the structure, which DFT may not use (58 atoms): 43 s on 4 vCPUs (AMD EPYC).", "r²SCAN+rVV10 single point, 37 runs: from 8 s (58 atoms, 12 k-points, light settings) to 2.0 min (116 atoms, 24 k-points, spin-polarised, light settings) on 16 vCPUs (AMD EPYC), summing to 29 min.", "r²SCAN+rVV10 relaxation, 15 runs: from 35 s (58 atoms, 60 k-points, 2 steps) to 4.5 min (58 atoms, 3×3×3 k-mesh, spin-polarised, 16 steps) on 16 vCPUs (AMD EPYC), summing to 25 min.", "r²SCAN+rVV10 relaxation, 3 runs (116 atoms, spin-polarised): from 24 min (32 k-points, 2 steps) to 1.8 h (8 k-points, 29 steps) on 32 vCPUs (AMD EPYC), summing to 2.6 h.", "r²SCAN+rVV10 single point with band energies, 2 runs (58 atoms, 64 k-points, spin-polarised): 2.1 min (bands at 36 k-points) and 2.6 min (bands at 116 k-points) on 16 vCPUs (AMD EPYC).", "Together these used 100 vCPU-hours."]}}